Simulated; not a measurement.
{"defect": "Si in place of Ga", "place": "1.5 Å into the Al₀.₂₅Ga₀.₇₅N from interface 2, the N face, (000-1), of Al₀.₂₅Ga₀.₇₅N under Si₃N₄", "stack": "Si₃N₄ on the polar faces of Al₀.₂₅Ga₀.₇₅N", "series": ["Si on the Ga site of Al₀.₂₅Ga₀.₇₅N in a stack of Si₃N₄ on the polar faces of Al₀.₂₅Ga₀.₇₅N, by its depth at interface 2, the N face, (000-1), of Al₀.₂₅Ga₀.₇₅N under Si₃N₄"], "model": "The clean cell has 292 atoms and is 11.5 × 11.5 Å in the plane. It repeats 12 Å of Al₀.₂₅Ga₀.₇₅N and 11 Å of amorphous Si₃N₄, with no vacuum. In the plane the Al₀.₂₅Ga₀.₇₅N has r²SCAN's lattice constant of GaN (a = 3.184 Å). About a quarter of each plane's cations are Al, at random, but its band edges are an ordered alloy's. The film is one small network of about 3.0 g/cm³, which stands in for the glass. 10% of its atoms are H, which its band edges and permittivity leave out. Interface 1 has ten Ga–N and three Al–N bonds to the film. Interface 2 has seven N–Si bonds to the film, with three threefold N atoms left unbonded to it. Both faces' bonding was chosen by counting electrons, to fill every bond and to offset the crystal's polarisation. In r²SCAN the highest filled level, which lies mostly on N in the film, is 0.5 eV over the channel's valence edge. The cell has one twofold N atom, five fourfold N atoms and one fivefold Si atom. The cell has the bonds of a model of Si₃N₄ on the polar faces of GaN. That is one of 48 networks that were annealed by switching bonds under a model of springs, with 21 H atoms on chosen sorts of site. The learned potential PET-MAD relaxed the lowest, and r²SCAN chose among eight for a low energy, a clean gap, a small field in the channel and a usual density. The cell was aged until 47 anneals and pushes with PET-MAD proposed nothing that r²SCAN put 0.01 eV lower. r²SCAN then relaxed its atoms and its period. A real interface has many local structures, and this is only one.", "method": "Plane-wave PAW DFT in our DFT code, with waves that fade out about a cutoff of 510 eV and end at 561, the one k-point (¼, ¼, ¼) and 0.01 eV of Gaussian smearing. The meta-GGA r²SCAN and the screened hybrid HSE06 each relaxed all the atoms, at a fixed lattice. The learned potential PET-MAD, which knows no charge, relaxed 54 starts near this site and proposed 12 forms. Rough neutral single points, and then the relaxed states' orbitals, suggested which charges could be stable with the Fermi level between about 0.0 and 4.9 eV on HSE06's scale below. No charge past ±4 was tried, nor past ±2 in a cell that differs from the clean one only by an O atom or an added H. r²SCAN relaxed the likeliest forms, and some that were built by rule, with the charge +1 or 0. In each charge that it held, it also relaxed any new form among the lowest two that another learned potential found from those forms and 32 or more distortions. That search had two rounds, whose starts and forms are counted together, repeats included. The second had more and other distortions, and handed up to twice as many forms to r²SCAN. HSE06 relaxed the lowest of them and further starts, with the charge +1, 0 or −1. Each charge's lowest state was then solved again, in every functional, with a free spin and a search for lower electronic states. A charge counts only if it stays at the defect. Its periodic images are removed by this study's own solution of Komsa and Pasquarello's model, with a Gaussian charge and a fitted dipole between layers of calculated permittivity, lined up at the far atoms. As a check, HSE06 relaxed each state again in a cell of twice the area, without that search. A layer's band edges are calculated apart, in the same functional on a k-mesh, and lined up by the potential at its inner atoms. They are the bulk material's, and lack a thin layer's confinement, though a monolayer's are those of the lone sheet. A crystal's have r²SCAN's shift from spin–orbit coupling, which nothing else has, and a glass's lie in the tails of its bands. No energy has vibrations or temperature.", "known_errors": "Against 10 measured levels of dangling bonds at Si and SiC under SiO₂, HSE06 was 0.58 eV off on average (28% of the gap). That failed our check, as it did no better between like cases than predicting no change. On Si its +1/0 levels were on average 0.31 eV too low (28%), and its 0/−1 levels 0.13 eV too high (12%). On SiC those of a C adatom over a second-layer C, which may not be the measured centre, were 2.01 eV too high (62%). On the hollow site, which was tried afterwards, its +1/0 level was 0.43 eV too low (13%), and its 0/−1 level 0.92 eV too high (28%). Against 46 measured levels of main-group defects in bulk crystals, placed in the middle of such stacks' channels, HSE06 gave a value for 43, and was 0.13 eV off on average (7% of the gap). That missed our marks, but beat predicting no change between like cases. Against 24 measured levels of transition metals placed likewise, HSE06 was 0.18 eV off on average (13% of the gap). That passed our check. Against 9 measured levels in insulators, which are less surely assigned, HSE06 gave a value for 7, and was 0.54 eV off on average (8% of the insulator's calculated gap), mostly too low. That missed our marks, but beat predicting no change between like cases. Against 36 measured valence offsets at insulators, HSE06 was 0.73 eV off on average (36% of their size), mostly too low. That missed our marks, but beat predicting no change between like cases. HSE06's isotropic hyperfine couplings were a median of 22% from 9 measured ones. That missed our marks, but beat predicting no change between like cases. This stack's HSE06 barrier for holes from Al₀.₂₅Ga₀.₇₅N into amorphous Si₃N₄, at its (0001) face, is 0.83 eV (19% of the latter layer's calculated gap) under one laboratory's measurement. This stack's HSE06 barrier for electrons from Al₀.₂₅Ga₀.₇₅N into amorphous Si₃N₄, at its (0001) face, is 0.70 eV (94%) over one laboratory's measurement. At the nitride's K centre (a dangling bond on Si with three N behind it), HSE06 had the neutral's spin on that Si, as measured, at 6 of 6 sites, and the measured negative U at 2 of 6 sites (with no value at 1). The mean of its two levels was 1.22 eV too low (27% of the gap). This is no independent check. A 4×4 k-mesh moved r²SCAN's formation energies of seven defects by up to 0.03 eV (about 1%) in a stack on Si that is 12 Å wide, and a Si vacancy's by 0.18 eV (about 5%) in one of 11 Å. The search for forms had one round unless the method says two, and it can miss a lower one, above all in a glass. After one round, a harder search put some charge over 0.1 eV lower in r²SCAN in 18 of 70 random defects, by 0.55 eV on average (19% of those formation energies) and up to 1.3. After two, a third round did so in 8 of 50 others, by 0.47 eV on average (23% of those formation energies) and up to 1.0. A state with fewer than two unpaired electrons had our DFT code's light search for lower electronic states, and its standard one lowered none of 180 such states. In 139 defects, VASP's r²SCAN levels on the same structures differed by 0.02 eV on average (0.8% of the first layer's HSE06 gap).", "notes": ["In HSE06 the valence band of amorphous Si₃N₄ reaches into the gap of Al₀.₂₅Ga₀.₇₅N, to 0.47 eV, so a level or a Fermi level under that lies in that band.", "At a level outside the gap of Al₀.₂₅Ga₀.₇₅N, one of the two charges would in time give its carrier to those bands. It stays at the defect here, since this thin cell's gap is wider or its own atoms hold it."], "conventions": "Edges, levels and orbitals count from each functional's own valence edge of Al₀.₂₅Ga₀.₇₅N, where that layer comes nearest to the defect. A formation energy has the Fermi level there, and exchanges atoms with Si and α-Ga. A solid element has its r²SCAN structure, a dense k-mesh, and no spin unless it's Cr, Mn, Fe, Co or Ni. A hybrid's energy for a metal is a doubtful zero, as the program often warned there of an unstable state, and its search lowered Co and Ni by 0.1 to 0.3 eV an atom. Atoms keep their numbers in the clean stack. The near atoms' places count from the defect's centre, with z across the layers. Each is at its periodic image nearest that, so a bond may cross the cell's edge. An IAO charge is an atom's charge in our DFT code's intrinsic atomic orbitals. A distortion includes any shift of whole layers against each other, which so small a cell can exaggerate.", "the_site_in_the_clean_stack_in_HSE06": {"atoms": [{"atom": "Ga18", "bonds_angstrom": ["N 1.857", "N 1.947", "N 1.966", "N 2.014"], "bond_angles_degrees": [106.3, 106.6, 107.5, 107.8, 112.6, 115.7], "iao_charge": 0.85}]}, "band_edges_eV": {"HSE06": {"Al₀.₂₅Ga₀.₇₅N": {"valence": 0.0, "conduction": 3.72}, "amorphous Si₃N₄": {"valence": 0.47, "conduction": 4.91}}, "HISS": {"Al₀.₂₅Ga₀.₇₅N": {"valence": 0.0, "conduction": 4.6}, "amorphous Si₃N₄": {"valence": 0.43, "conduction": 5.7}}, "TASK": {"Al₀.₂₅Ga₀.₇₅N": {"valence": 0.0, "conduction": 3.68}, "amorphous Si₃N₄": {"valence": 0.55, "conduction": 5.06}}, "r²SCAN": {"Al₀.₂₅Ga₀.₇₅N": {"valence": 0.0, "conduction": 2.9}, "amorphous Si₃N₄": {"valence": 0.56, "conduction": 4.11}}, "G₀W₀ from HSE06, in the bulk crystal, on HSE06's scale, with no like correction to the defect's levels": {"known_error": "G₀W₀'s edges aren't shown to be better than the hybrids'. It has no vertex terms or vibrations, its gap of Si is 1.41 eV, or 26% over the 1.12 measured at room temperature, and a start from r²SCAN made seven crystals' gaps 6 to 15% narrower.", "Al₀.₂₅Ga₀.₇₅N": {"valence": -0.83, "conduction": 3.66}}}, "lowest held charges as the Fermi level rises through the gap of Al₀.₂₅Ga₀.₇₅N": {"HSE06": ["+1"], "HISS": ["+1"], "TASK": ["+1"], "r²SCAN": ["+1"]}, "charge_transition_levels": [{"charges": "+1/−1", "eV": {"HSE06": 4.15, "HISS": 4.63, "TASK": 3.96}, "against Al₀.₂₅Ga₀.₇₅N": {"over the conduction edge": ["HSE06", "HISS", "TASK"]}, "in_HSE06": {"both_charges_can_be_the_lowest": true, "mass_weighted_distortion_angstrom_root_u": 5.5, "note": "The two charges differ in their bonds, so the distortion and any relaxation energy include that rebonding, which may have a barrier.", "from the edges of Al₀.₂₅Ga₀.₇₅N, eV": {"over_valence": 4.15, "under_conduction": -0.42}, "from the edges of amorphous Si₃N₄, eV": {"over_valence": 3.67, "under_conduction": 0.77}, "eV in a cell of twice the area": 4.17}}], "charge_states": [{"charge": "+1", "formation_energy_eV": {"HSE06": -3.72, "HISS": -4.09, "r²SCAN": -3.13}, "in_HSE06": {"net_spin_moment_mu_B": 0, "atoms": [{"atom": "Si293", "bonds_angstrom": {"N5": 1.694, "N33": 1.769, "N4": 1.801, "N2": 1.844}, "bond_angles_degrees": [105.9, 107.0, 108.3, 109.4, 111.7, 114.4], "iao_charge": 1.44}], "new_bonds_angstrom": {"N2–Si293": 1.84, "N4–Si293": 1.8, "N5–Si293": 1.69, "N33–Si293": 1.77}, "largest_move_of_a_host_atom_angstrom": {"within 5 Å": 0.2, "beyond": 0.06}, "included_correction_for_periodic_images_eV": 0.12, "near_atoms_angstrom": {"Si293": [0.0, 0.0, 0.0], "N5": [0.47, 1.57, -0.44], "N33": [-0.02, -0.05, 1.77], "N4": [1.14, -1.24, -0.63], "N2": [-1.67, -0.49, -0.61], "Si188": [1.12, -1.41, -2.38], "Al50": [0.46, 1.74, 2.41], "Si192": [-1.87, -0.48, -2.37], "Ga21": [-0.81, 2.94, -0.11], "Al23": [2.18, 2.16, -0.04], "Ga47": [-1.8, -0.57, 2.46], "Ga49": [1.33, -1.34, 2.49], "Ga28": [-3.09, 0.81, -0.09], "Ga20": [3.11, -0.86, -0.08], "Al16": [-2.15, -2.41, -0.13], "Ga17": [0.77, -3.19, -0.06], "N274": [-0.61, -1.54, -2.88]}}, "change of HSE06's formation energy in a cell of twice the area, eV": 0.0}, {"charge": "−1", "formation_energy_eV": {"HSE06": 4.57, "HISS": 5.17}, "in_HSE06": {"net_spin_moment_mu_B": 0, "atoms": [{"atom": "Si293", "bonds_angstrom": {"N5": 1.696, "N33": 1.779, "N2": 1.811, "N4": 1.825}, "bond_angles_degrees": [106.6, 106.8, 107.9, 108.9, 110.7, 115.9], "iao_charge": 1.43}, {"atom": "N3", "bonds_angstrom": {"Si209": 1.655, "Ga21": 1.889, "Ga29": 1.977}, "bond_angles_degrees": [102.5, 125.0, 126.9], "iao_charge": -1.03, "iao_charge_in_the_clean_stack": -0.88}, {"atom": "Ga28", "bonds_angstrom": {"N43": 1.974, "N10": 2.095, "N2": 2.239, "Ga29": 2.653}, "bond_angles_degrees": [96.4, 98.4, 101.1, 107.3, 113.5, 139.8], "iao_charge": 0.39, "iao_charge_in_the_clean_stack": 0.83}], "new_bonds_angstrom": {"N2–Si293": 1.81, "N4–Si293": 1.82, "N5–Si293": 1.7, "Ga28–Ga29": 2.65, "N33–Si293": 1.78}, "broken_bonds_angstrom": {"N3–Ga28": 2.8}, "largest_move_of_a_host_atom_angstrom": {"within 5 Å": 0.8, "beyond": 0.28}, "localised_orbitals": [{"eV": 3.04, "spin": "both", "filling": 1.0, "share_on_the_near_atoms": 0.32, "largest_shares": {"Ga28": 0.27, "N3": 0.22, "N43": 0.09, "Ga29": 0.08}}], "included_correction_for_periodic_images_eV": 0.09, "near_atoms_angstrom": {"Si293": [-0.05, 0.01, 0.01], "N5": [0.45, 1.57, -0.4], "N4": [1.13, -1.24, -0.61], "N33": [-0.03, -0.07, 1.79], "N2": [-1.69, -0.48, -0.58], "Si188": [1.1, -1.4, -2.36], "Al50": [0.43, 1.74, 2.38], "Si192": [-1.88, -0.42, -2.33], "Al23": [2.16, 2.16, -0.02], "Ga21": [-0.85, 2.99, -0.2], "Ga49": [1.32, -1.35, 2.49], "Ga47": [-1.8, -0.63, 2.52], "Ga20": [3.09, -0.86, -0.07], "Al16": [-2.17, -2.38, -0.12], "Ga17": [0.76, -3.19, -0.05], "N274": [-0.62, -1.51, -2.87], "Ga28": [-3.21, 1.01, 0.11], "N43": [-3.13, 0.64, 2.04], "N3": [-2.3, 3.19, -1.39], "Si209": [-2.39, 2.51, -2.9], "N10": [-4.94, 0.26, -0.81], "Ga29": [-3.81, 3.58, -0.18]}}, "change of HSE06's formation energy in a cell of twice the area, eV": 0.05, "higher_forms_without_the_electronic_search": {"HSE06": [{"eV_higher": 1.04, "net_spin_moment_mu_B": 0, "new_bonds_angstrom": {"N4–Si293": 1.73, "N5–Si293": 1.72, "Ga20–Si293": 2.39, "N33–Si293": 1.8}, "broken_bonds_angstrom": {"N4–Ga20": 2.61}}]}}], "to_add_to_HSE06's_formation_energies_eV": {"with Si from amorphous Si₃N₄ that is in equilibrium with the element N": 2.1}, "charges_tried_and_not_held": {"HSE06": {"0": "an electron lay in the stack's own empty states, wholly or in part"}, "r²SCAN": {"0": "an electron lay in the stack's own empty states, wholly or in part"}}, "agreement_of_the_functionals": {"formation_energies_of_one_sign": "2 of 2"}, "run_times": ["r²SCAN relaxation in our DFT code (292 atoms): 58 s on 16 vCPUs (AMD EPYC).", "search of the defect's forms with the learned potential PET-MAD, 2 runs (292 atoms): 189 to 381 s each on 16 vCPUs (AMD EPYC, Intel Xeon).", "r²SCAN single point with a search for lower states in our DFT code (292 atoms): 137 s on 16 vCPUs (AMD EPYC).", "r²SCAN rough single points on the proposed forms in our DFT code, 4 runs (292 atoms): 70 to 140 s each on 16 vCPUs (AMD EPYC 9755).", "r²SCAN relaxation in our DFT code, 5 runs (292 atoms): 11 to 26 s each on one H100.", "relaxations with a learned potential, and not DFT, 2 runs (292 atoms): 9 to 11 s each on one shared H100.", "r²SCAN single point with a search for lower states in our DFT code (292 atoms): 12 s on one H100.", "HSE06 relaxation in our DFT code (292 atoms): 342 s on 16 vCPUs (AMD EPYC).", "HSE06 single point with a search for lower states in our DFT code (292 atoms): 37 s on one H200.", "HSE06 relaxation in our DFT code, 8 runs (292 to 584 atoms): 17 to 47 s each on one H100.", "HSE06 single point with a search for lower states in our DFT code, 2 runs (292 atoms): 35 to 38 s each on one H100.", "HISS single point with a search for lower states in our DFT code, 2 runs (292 atoms): 51 to 52 s each on one H100.", "HISS single point with a search for lower states in our DFT code (292 atoms): 59 s on one H200.", "TASK single point with a search for lower states in our DFT code, 2 runs (292 atoms): 12 to 18 s each on one H100.", "TASK single point with a search for lower states in our DFT code (292 atoms): 134 s on 16 vCPUs (AMD EPYC).", "HSE06 relaxation in our DFT code (584 atoms): 32 s on one H200."]}